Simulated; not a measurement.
{"material": "Pb(111) on Ti-ended Ti₂AlC(0001) (211 MAX structure)", "family": "metal films on conducting carbides and nitrides", "design": {"metal": "Pb(111)", "substrate": "Ti2AlC(0001):Ti"}, "interface": "Pb(111) on Ti-ended Ti₂AlC(0001) (211 MAX structure)", "metal_structure": "fcc", "model": "A clean film on a clean face, at 0 K. It is strained to a common cell with at least six of its atoms to a layer, and never to a smaller one or a multiple of that, even where the two lattices match, so it usually meets the face at many different sites. The work of adhesion is the work to part them, or twice the metal's surface energy if that is less. The contact angle follows from it by the Young–Dupré equation.", "method": "r²SCAN+rVV10 with PAW at 450 eV, in the DFT code. The learned potential PET-MAD searched for the face's reconstruction and the film's placing, and DFT relaxed the lowest that it found, with the ceramic's lower half held and the film's outer layers rigid. There is no dipole correction. Each material's crystal and surface energy, and an insulator's band edges, were calculated once beforehand, and aren't among this design's timed runs.", "check_against_measurements": {"summary": "The work of adhesion was compared with published wetting, mostly read at second hand (Samsonov 1980, Xiao 1996, Nicholas 1998, Frage 2002, and others). Nearly all is of liquid drops, whose works were divided by 0.78, the median ratio of the liquids' measured tensions to the calculated surface energies. Only six pairs on these crystals were scored, too few for a verdict. Changes between Ag, Cu, Co and Ni on TiN were 0.89 J/m² off, against 1.68 for predicting none. The one change of substrate was 2.7 J/m² off, against a single doubtful angle for Co on ZrN, so the least change is supported only for a change of metal. On TiN and TiC, Ag, Cu, Co and Sn came out 0.5 to 1.2 J/m² too high. Pairs that reacted in the laboratory or were disputed were left out, though some are allowed here, such as Co on TiC. The angle was not scored, and the height is unchecked. Those six are all on the rock salt structure. Two that were found later, Cu on Mo₂C and Ag on Ti₂SnC, were missed by 0.1 and 0.2 J/m². The second was calculated to wet fully, so its value is just twice silver's surface energy. The other structures are unchecked, as are films of Sb, Bi and compounds.", "properties": {"work of adhesion": {"bar": "missed, with an error in a change of 1.30 J/m² where at most 0.45 was allowed, on 4 independent changes where 8 were needed", "least_change_taken_as_resolved": "1.5 J/m²"}}}, "warnings": ["This face's ending names its highest atoms, or an ionic crystal's highest cation, which needn't make up its whole outer plane."], "work_of_adhesion_J_per_m2": 0.93, "work_to_part_J_per_m2": 2.76, "work_to_part_before_sides_relax_J_per_m2": 3.1, "work_to_part_by_PET_MAD_J_per_m2": 2.51, "given_back_as_sides_relax_J_per_m2": {"film": 0.32, "ceramic": 0.02}, "contact_angle_degrees": 0, "metal_surface_energy_J_per_m2": 0.47, "ceramic_surface_energy_mean_of_both_faces_J_per_m2": 2.33, "first_layer_above_highest_ceramic_atom_angstrom": 2.47, "first_layer_to_nearest_ceramic_atom": {"Pb–Al": {"least_angstrom": 7.16, "mean_angstrom": 7.18, "film_atoms": 7, "film_atoms_near_the_least": 7, "near_means_within_angstrom": 0.35}, "Pb–Ti": {"least_angstrom": 2.8, "mean_angstrom": 2.88, "film_atoms": 7, "film_atoms_near_the_least": 7, "near_means_within_angstrom": 0.35}, "Pb–C": {"least_angstrom": 3.57, "mean_angstrom": 3.77, "film_atoms": 7, "film_atoms_near_the_least": 7, "near_means_within_angstrom": 0.35}}, "in_the_top_angstrom_of_a_cell_of_the_bare_face": "1 Ti", "area_angstrom2": 72.5, "film_principal_strains": [-0.0129, -0.0129], "angle_as_laid_between_film_shortest_in_plane_bond_and_face_shortest_repeat_degrees": 19.1, "k_mesh": [3, 3, 1], "crystals": ["Ti₂AlC is indexed in P63/mmc, with a = 3.049 Å, c = 13.687 Å, as DFT relaxed it. It started from the Materials Project's entry mp-12990, which PET-MAD relaxed first."], "structure_relaxed_by_PET_MAD": {"cell_angstrom": [[-4.574, 7.923, 0.0], [-9.148, 0.0, 0.0], [0.0, 0.0, 34.04]], "elements": ["Al", "Al", "Al", "Al", "Al", "Al", "Al", "Al", "Al", "Ti", "Ti", "Ti", "Ti", "Ti", "Ti", "Ti", "Ti", "Ti", "C", "C", "C", "C", "C", "C", "C", "C", "C", "Ti", "Ti", "Ti", "Ti", "Ti", "Ti", "Ti", "Ti", "Ti", "Al", "Al", "Al", "Al", "Al", "Al", "Al", "Al", "Al", "Ti", "Ti", "Ti", "Ti", "Ti", "Ti", "Ti", "Ti", "Ti", "C", "C", "C", "C", "C", "C", "C", "C", "C", "Ti", "Ti", "Ti", "Ti", "Ti", "Ti", "Ti", "Ti", "Ti", "Pb", "Pb", "Pb", "Pb", "Pb", "Pb", "Pb", "Pb", "Pb", "Pb", "Pb", "Pb", "Pb", "Pb", "Pb", "Pb", "Pb", "Pb", "Pb", "Pb", "Pb", "Pb", "Pb", "Pb", "Pb", "Pb", "Pb", "Pb"], "positions_angstrom": [[-3.05, 1.76, 5.5], [-6.099, 1.76, 5.5], [-9.149, 1.76, 5.5], [-4.574, 4.401, 5.5], [-7.624, 4.401, 5.5], [-10.673, 4.401, 5.5], [-6.099, 7.042, 5.5], [-9.149, 7.042, 5.5], [-12.198, 7.042, 5.5], [-1.525, 0.88, 7.73], [-4.575, 0.88, 7.73], [-7.624, 0.88, 7.73], [-3.05, 3.521, 7.73], [-6.099, 3.521, 7.73], [-9.149, 3.521, 7.73], [-4.575, 6.162, 7.73], [-7.624, 6.162, 7.73], [-10.674, 6.162, 7.73], [-4.574, 7.922, 8.892], [-7.624, 7.922, 8.892], [-10.673, 7.922, 8.892], [-1.525, 2.641, 8.892], [-4.574, 2.641, 8.892], [-7.624, 2.641, 8.892], [-3.05, 5.282, 8.892], [-6.099, 5.282, 8.892], [-9.149, 5.282, 8.892], [-3.049, 1.76, 10.03], [-6.099, 1.76, 10.03], [-9.148, 1.76, 10.03], [-4.574, 4.401, 10.03], [-7.624, 4.401, 10.03], [-10.673, 4.401, 10.03], [-6.099, 7.042, 10.03], [-9.148, 7.042, 10.03], [-12.198, 7.042, 10.03], [-1.532, 0.88, 12.309], [-4.579, 0.884, 12.31], [-7.625, 0.885, 12.31], [-3.054, 3.517, 12.309], [-6.097, 3.52, 12.31], [-9.153, 3.52, 12.307], [-4.572, 6.16, 12.309], [-7.625, 6.162, 12.307], [-10.675, 6.164, 12.307], [-3.062, 1.75, 14.591], [-6.1, 1.766, 14.593], [-9.164, 1.755, 14.582], [-4.566, 4.389, 14.59], [-7.623, 4.389, 14.577], [-10.682, 4.398, 14.576], [-6.093, 7.027, 14.581], [-9.145, 7.043, 14.578], [-12.193, 7.049, 14.583], [-0.001, -0.006, 15.719], [-3.044, -0.026, 15.736], [-6.096, 0.021, 15.735], [-1.554, 2.626, 15.732], [-4.577, 2.635, 15.77], [-7.646, 2.638, 15.735], [-3.037, 5.292, 15.732], [-6.078, 5.258, 15.729], [-9.149, 5.276, 15.732], [-1.536, 0.852, 16.881], [-4.551, 0.867, 16.895], [-7.641, 0.894, 16.883], [-3.06, 3.544, 16.887], [-6.123, 3.498, 16.89], [-9.205, 3.518, 16.84], [-4.552, 6.161, 16.88], [-7.598, 6.11, 16.841], [-10.647, 6.201, 16.845], [-10.636, 9.069, 19.42], [-8.23, 7.0, 19.412], [-9.772, 12.647, 19.409], [-7.093, 10.029, 19.411], [-13.721, 7.936, 19.417], [-15.745, 13.166, 19.42], [-12.738, 11.493, 19.429], [-9.849, 12.383, 22.546], [-7.277, 10.084, 22.554], [-4.647, 7.849, 22.545], [-6.616, 13.483, 22.544], [-13.127, 11.244, 22.535], [-10.554, 8.991, 22.577], [-12.504, 14.66, 22.521], [-10.756, 13.867, 25.68], [-8.142, 11.604, 25.68], [-5.528, 9.34, 25.68], [-2.914, 7.077, 25.68], [-14.023, 12.736, 25.68], [-11.409, 10.472, 25.68], [-8.796, 8.208, 25.68], [-9.449, 10.095, 28.54], [-6.835, 7.831, 28.54], [-8.796, 13.49, 28.54], [-6.182, 11.226, 28.54], [-12.716, 8.963, 28.54], [-14.676, 14.622, 28.54], [-12.063, 12.358, 28.54]]}, "structure_relaxed_by_DFT": {"cell_angstrom": [[-4.574, 7.923, 0.0], [-9.148, 0.0, 0.0], [0.0, 0.0, 34.04]], "elements": ["Al", "Al", "Al", "Al", "Al", "Al", "Al", "Al", "Al", "Ti", "Ti", "Ti", "Ti", "Ti", "Ti", "Ti", "Ti", "Ti", "C", "C", "C", "C", "C", "C", "C", "C", "C", "Ti", "Ti", "Ti", "Ti", "Ti", "Ti", "Ti", "Ti", "Ti", "Al", "Al", "Al", "Al", "Al", "Al", "Al", "Al", "Al", "Ti", "Ti", "Ti", "Ti", "Ti", "Ti", "Ti", "Ti", "Ti", "C", "C", "C", "C", "C", "C", "C", "C", "C", "Ti", "Ti", "Ti", "Ti", "Ti", "Ti", "Ti", "Ti", "Ti", "Pb", "Pb", "Pb", "Pb", "Pb", "Pb", "Pb", "Pb", "Pb", "Pb", "Pb", "Pb", "Pb", "Pb", "Pb", "Pb", "Pb", "Pb", "Pb", "Pb", "Pb", "Pb", "Pb", "Pb", "Pb", "Pb", "Pb", "Pb"], "positions_angstrom": [[-3.05, 1.76, 5.5], [-6.099, 1.76, 5.5], [-9.149, 1.76, 5.5], [-4.574, 4.401, 5.5], [-7.624, 4.401, 5.5], [-10.673, 4.401, 5.5], [-6.099, 7.042, 5.5], [-9.149, 7.042, 5.5], [-12.198, 7.042, 5.5], [-1.525, 0.88, 7.73], [-4.575, 0.88, 7.73], [-7.624, 0.88, 7.73], [-3.05, 3.521, 7.73], [-6.099, 3.521, 7.73], [-9.149, 3.521, 7.73], [-4.575, 6.162, 7.73], [-7.624, 6.162, 7.73], [-10.674, 6.162, 7.73], [-4.574, 7.922, 8.892], [-7.624, 7.922, 8.892], [-10.673, 7.922, 8.892], [-1.525, 2.641, 8.892], [-4.574, 2.641, 8.892], [-7.624, 2.641, 8.892], [-3.05, 5.282, 8.892], [-6.099, 5.282, 8.892], [-9.149, 5.282, 8.892], [-3.049, 1.76, 10.03], [-6.099, 1.76, 10.03], [-9.148, 1.76, 10.03], [-4.574, 4.401, 10.03], [-7.624, 4.401, 10.03], [-10.673, 4.401, 10.03], [-6.099, 7.042, 10.03], [-9.148, 7.042, 10.03], [-12.198, 7.042, 10.03], [-1.533, 0.877, 12.315], [-4.58, 0.882, 12.317], [-7.623, 0.888, 12.314], [-3.047, 3.514, 12.317], [-6.094, 3.525, 12.316], [-9.15, 3.523, 12.314], [-4.568, 6.156, 12.315], [-7.625, 6.161, 12.314], [-10.671, 6.161, 12.314], [-3.061, 1.759, 14.595], [-6.097, 1.769, 14.594], [-9.16, 1.762, 14.581], [-4.568, 4.393, 14.595], [-7.623, 4.397, 14.583], [-10.68, 4.404, 14.585], [-6.096, 7.032, 14.582], [-9.146, 7.046, 14.584], [-12.192, 7.05, 14.582], [-0.002, -0.0, 15.714], [-3.043, -0.014, 15.748], [-6.093, 0.026, 15.746], [-1.553, 2.635, 15.749], [-4.576, 2.639, 15.774], [-7.642, 2.641, 15.744], [-3.042, 5.296, 15.746], [-6.08, 5.26, 15.746], [-9.149, 5.284, 15.749], [-1.526, 0.867, 16.856], [-4.552, 0.872, 16.886], [-7.64, 0.889, 16.856], [-3.058, 3.545, 16.887], [-6.119, 3.5, 16.883], [-9.19, 3.52, 16.839], [-4.561, 6.167, 16.857], [-7.598, 6.129, 16.84], [-10.657, 6.201, 16.845], [-10.667, 9.115, 19.351], [-8.37, 6.992, 19.386], [-9.664, 12.587, 19.354], [-7.222, 9.951, 19.353], [-13.759, 7.924, 19.288], [-15.678, 13.024, 19.383], [-12.65, 11.567, 19.403], [-9.94, 12.228, 22.456], [-7.364, 9.923, 22.468], [-4.73, 7.697, 22.372], [-6.702, 13.312, 22.508], [-13.224, 11.08, 22.494], [-10.653, 8.831, 22.463], [-12.611, 14.508, 22.492], [-10.71, 13.955, 25.438], [-8.096, 11.692, 25.438], [-5.482, 9.428, 25.438], [-2.868, 7.164, 25.438], [-13.977, 12.824, 25.438], [-11.363, 10.56, 25.438], [-8.749, 8.296, 25.438], [-9.403, 10.183, 28.298], [-6.789, 7.919, 28.298], [-8.749, 13.578, 28.298], [-6.135, 11.314, 28.298], [-12.67, 9.051, 28.298], [-14.63, 14.71, 28.298], [-12.016, 12.446, 28.298]]}, "work_of_adhesion_is_capped": "The calculated work to part is larger than the metal's own work of cohesion, so the work of adhesion is the latter. The work to part is the interface's, and a margin of under about 0.1 J/m² doesn't settle which would break first.", "run_times": ["search of a film's placings with PET-MAD (100 atoms): 58 s on 16 vCPUs (AMD EPYC).", "r²SCAN+rVV10 relaxation of a slab, 6 runs (28 to 100 atoms): 23 to 501 s each on 16 vCPUs (AMD EPYC)."]}